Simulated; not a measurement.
{"material": "amorphous Hf₆₂Y₂₀Mg₁₈ oxynitride with 30% N", "nominal_atomic_percent": {"Hf": 24.84, "Mg": 7.21, "N": 17.98, "O": 41.95, "Y": 8.01}, "how_its_cells_were_made": "The learned potential PET-MAD-S 1.6 cooled 6 melts of about 100 atoms (starting temperature 4500 K) at 98 to 99 K/ps, with its pressure corrected to DFT's, to 45% of their starting temperature, and then to 300 K in a few ps. VASP, in r²SCAN+rVV10 without spin, then relaxed each glass's atoms and volume at 0 K. Springs kept the hot anions from pairing. So fast a quench leaves more disorder than a real glass has, and the composition may really crystallise or unmix.", "cell": "Number 6 of 6. One cell's values scatter about the glass's.", "atoms_in_the_cell": {"Hf": 25, "Mg": 7, "N": 18, "O": 42, "Y": 8}, "structure": {"method": "A learned potential's quench, last relaxed in r²SCAN+rVV10 by our DFT code.", "cubic_cell_side_angstrom": 11.014, "positions_angstrom": {"Hf": [[7.26, 2.22, 0.03], [0.33, 1.05, 3.75], [10.0, 5.47, 0.31], [3.56, 5.78, 1.85], [1.46, 3.13, 1.45], [10.42, 10.14, 8.32], [4.78, 5.26, 7.94], [10.04, 5.76, 3.27], [10.04, 2.28, 9.25], [6.96, 6.87, 3.11], [6.76, 5.27, 0.31], [8.79, 8.21, 5.66], [3.95, 2.74, 10.44], [5.24, 10.77, 10.0], [7.47, 3.34, 3.97], [1.92, 5.78, 5.55], [8.99, 0.34, 5.75], [2.62, 9.67, 5.02], [10.59, 3.67, 6.04], [2.56, 0.14, 2.09], [8.07, 0.14, 2.17], [2.15, 10.65, 9.94], [8.09, 8.53, 0.02], [2.25, 8.2, 7.83], [4.84, 7.42, 5.58]], "Mg": [[10.64, 0.18, 0.33], [9.6, 2.78, 1.45], [1.06, 7.78, 0.09], [7.63, 5.46, 6.59], [2.86, 2.27, 7.48], [3.94, 10.77, 7.48], [10.37, 7.07, 8.4]], "N": [[6.22, 8.9, 10.27], [2.91, 4.3, 0.57], [2.16, 2.0, 3.18], [2.63, 7.74, 5.53], [8.05, 5.15, 2.95], [10.77, 6.93, 1.64], [7.98, 2.1, 2.44], [5.54, 6.33, 1.54], [10.53, 1.74, 5.42], [8.35, 6.57, 10.75], [0.32, 0.58, 9.42], [3.57, 9.3, 9.07], [7.54, 9.7, 5.87], [0.75, 8.78, 9.08], [10.74, 3.71, 8.02], [1.25, 10.25, 3.59], [3.4, 1.04, 9.12], [0.06, 5.39, 4.91]], "O": [[3.93, 10.46, 0.62], [5.69, 3.46, 0.52], [8.05, 2.79, 9.2], [6.5, 10.65, 3.18], [5.73, 1.8, 9.73], [5.58, 7.18, 7.51], [3.9, 10.44, 3.45], [8.88, 9.2, 9.2], [7.38, 8.49, 1.96], [4.57, 9.45, 5.99], [9.49, 10.79, 3.69], [0.12, 3.47, 10.71], [5.1, 7.81, 3.65], [4.09, 5.52, 6.0], [2.06, 10.18, 6.84], [6.95, 6.8, 5.2], [3.15, 6.49, 8.71], [10.78, 4.22, 2.11], [6.28, 4.16, 7.29], [4.1, 1.43, 6.13], [2.8, 5.15, 3.6], [5.61, 5.63, 9.74], [1.01, 6.44, 7.35], [9.4, 9.87, 1.04], [3.52, 3.75, 8.71], [9.07, 0.79, 7.74], [1.25, 9.98, 0.8], [0.01, 1.45, 1.8], [9.2, 7.65, 3.79], [6.7, 0.23, 0.53], [2.48, 1.59, 0.49], [2.89, 7.36, 0.85], [0.2, 6.25, 9.98], [8.62, 4.05, 5.62], [9.14, 1.39, 0.04], [8.43, 4.0, 0.42], [10.2, 9.56, 6.32], [2.0, 3.74, 6.25], [5.56, 3.38, 3.97], [8.7, 7.06, 7.3], [7.37, 1.55, 5.5], [5.93, 10.86, 8.02]], "Y": [[3.56, 3.15, 4.59], [1.44, 4.8, 8.98], [6.81, 2.05, 7.68], [6.9, 8.88, 8.01], [5.29, 9.3, 2.01], [10.63, 8.97, 2.62], [4.43, 7.5, 10.22], [5.74, 0.05, 5.08]]}}, "density": {"method": "The volume that VASP's r²SCAN+rVV10 gave after the learned potential's quench.", "known_error": "It was 4% from the measured density (root mean square) in 45 oxide glasses and dense films.", "g_per_cm3": 7.79}, "thermal_conductivity": {"method": "Calculated by the harmonic theory of Allen and Feldman, in r²SCAN+rVV10 without spin, by our plane-wave PAW DFT code. That relaxed the cell's atoms again at its volume, to 0.003 eV/Å, and found its force constants by perturbation theory, at 500 eV and Γ. They were interpolated to 4×4×4 wavevectors, with the long-ranged forces of the Born charges. A mode's diffusivity sums its couplings to the others by the heat flux, and we gave that sum's delta function a Gaussian's standard deviation of 1.1 meV, which is four spacings of the lower half of the modes. The modes have Bose–Einstein statistics, and the structure is frozen at every temperature. Anharmonicity, the long free paths of sound waves, any electrons' heat and a film's interfaces are left out.", "known_error": "It usually reads low, and it failed its check on films. For about 55 bulk oxide glasses at room temperature, it gave a median 0.8 of the measured value, and 0.65 to 1.1 for eight in ten. About a quarter of those were measured as diffusivities, which we multiplied by our own heat capacities. For 19 oxide and nitride films the median was 0.8 too, but that range was 0.5 to 1.6, and it predicted the changes between one laboratory's films no better than assuming none. In–Zn and In–Ga–Zn oxides read 0.45 to 0.75, and no oxide of Hf or Zr could be checked. Other temperatures are nearly unchecked, and the cold values can be much lower still, as Si₃N₄'s was at 100 K.", "at_300_k_w_per_m_k": 0.779, "along_x_y_and_z_at_300_k_w_per_m_k": [0.812, 0.752, 0.772], "by_temperature_w_per_m_k": {"100 K": 0.399, "150 K": 0.541, "200 K": 0.648, "250 K": 0.724, "300 K": 0.779, "400 K": 0.847, "500 K": 0.884, "600 K": 0.907}}, "dielectric_response": {"method": "Perturbation theory in r²SCAN+rVV10 by our DFT code, on a shifted 2×2×2 mesh, with the ions' part from the harmonic modes at Γ. One soft mode can dominate that part in a cell.", "known_error": "These weren't themselves checked against measurements. In 356 oxide cells both constants were a median 2% above those of a method in VASP, whose static constant erred by about 25% against measured oxides. That one was 1.6 to 1.8 times too high for five of nine films with much La or Zr, and only 0.4 to 0.6 of the four highest measured constants, those of Nb₂O₅, SrTa₂O₆, LaLuO₃ and a bismuth borate.", "electronic_dielectric_constant": 4.77, "static_dielectric_constant": 18.7, "mean_born_charges_e": {"Hf": 4.57, "Mg": 2.13, "N": -3.05, "O": -2.5, "Y": 3.85}}, "run_times": ["r²SCAN+rVV10 relaxation, perturbation theory with a field and Allen–Feldman sums in our DFT code (100 atoms): 868 s on 16 vCPUs (AMD EPYC)."]}